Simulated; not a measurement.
{"formula": "Ca3In2Si3O12", "space_group": "Ia-3d", "property": "spin–orbit splittings at the band edges", "method": {"name": "r²SCAN with spin–orbit coupling", "program": "dft", "known_error": "In our tests on 11 semiconductors with no atom heavier than tellurium, r²SCAN's split-off energies were typically 5% under the measured ones (in Carrier and Wei, arXiv:cond-mat/0403409), while its gaps are usually too narrow, and its spin splittings have had only one test against measurement (Sakano et al., arXiv:1205.3005)."}, "notes": ["The bands, and so the gap, were made self-consistent with spin–orbit coupling, with no atom moved.", "The crystal has an inversion, which with time reversal keeps every level twofold, so no band's spins are split.", "Coordinates of k are in the reciprocal axes of the conventional cell.", "The remaining notes are on the crystal's structure and ground state.", "The gap in r²SCAN is typically 20 to 30% too narrow, by our tests."], "structure": {"cell": {"a": 12.331}, "sites": [["Ca", "24c", 0.125, 0, 0.25], ["In", "16a", 0, 0, 0], ["Si", "24d", 0.375, 0, 0.25], ["O", "96h", 0.0404, 0.0528, 0.6611]], "relaxed_in": "r²SCAN", "starting_structure": "a calculated one from the Materials Project"}, "values": {"r²SCAN_gap_without_the_coupling_eV": 4.57, "r²SCAN_gap_with_the_coupling_eV": 4.56, "valence_top_at": "near k = (0.33, 0.33, 0.33)", "conduction_bottom_at": "Γ", "valence_spin_splitting_meV": 0, "valence_spin_splitting_coefficient_α_eV_Å": 0, "conduction_spin_splitting_meV": 0, "conduction_spin_splitting_coefficient_α_eV_Å": 0}, "ground_state": {"method": "r²SCAN", "program": "dft", "energy_above_hull_meV_per_atom": 0, "magnetic_order": "none"}, "notes_on_the_results": {"notes": ["Without the coupling, the valence edge at Γ is a threefold level. With it, the second pair of levels there lies under 1 meV lower than the first, and the third 4.9 meV lower. The closest fit to one threefold level has a split-off energy of 4.9 meV. That doesn't count as a value, since without the coupling another level lies only 23 meV beyond it, and may be among those pairs.", "Without the coupling, the conduction edge isn't a threefold level that lies clear of the other bands, so it gets no split-off energy."]}, "run_times": {"this_property": ["r²SCAN+SOC single point with band energies (80 atoms, 3×3×3 k-mesh, with a search for the band edges over many further k-points): 73 s on 16 vCPUs (AMD EPYC)."]}}